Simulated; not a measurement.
{"formula": "V3MoMn2", "space_group": "P4/mmm", "property": "magnetic moments under pressure", "method": {"name": "r²SCAN, from cells of slightly less and more volume with the shape and atoms relaxed, at 0 K", "program": "dft", "known_error": "In our tests of r²SCAN on three strongly magnetic metals, the net moment's fall with pressure was within 12% of the measured one in two of them, but three times too small in YFe₂, and in 29 crystals whose d ln m/d ln V was 1 or more, another meta-GGA found no magnetic order in half, and typically differed by a factor of two in the rest."}, "notes": ["r²SCAN can give V, Cr or Mn moments that are too large, or that the real metal lacks, and may then make it far too soft. In one test, on ten metals in which a third or more of the atoms were of those elements and had at least 1 μB, three bulk moduli were 24 to 43% below the measured ones, and the rest within 18%.", "The remaining notes are on the crystal's structure and ground state.", "r²SCAN can give a metal moments that are too large, or that the real one lacks, and can choose the wrong order.", "r²SCAN's large moments on V made several metals' volumes over 5% too large in our tests."], "structure": {"cell": {"a": 3.02, "c": 9.005}, "sites": [["V", "1a", 0, 0, 0], ["V", "2g", 0, 0, 0.3315], ["Mo", "1d", 0.5, 0.5, 0.5], ["Mn", "2h", 0.5, 0.5, 0.1616]], "relaxed_in": "r²SCAN", "starting_structure": "a calculated one from the Alexandria database"}, "values": {"log_moment_slope_with_log_volume": 2.07, "hydrostatic_bulk_modulus_GPa": 124}, "ground_state": {"method": "r²SCAN", "program": "dft", "energy_above_hull_meV_per_atom": 26, "magnetic_order": "antiferromagnetic"}, "notes_on_the_results": {"notes": ["With 2% less and more volume (steps of 0.02 in ln V), and the shape and atoms relaxed, in the same magnetic order, the pressure changes by +2.56 and −2.41 GPa, which is a bulk modulus of 124 GPa. Each 1% of volume changes a by 0.35% and c by 0.31%.", "The integral of the spin density's size, which is 1.88 μB per atom, changes by −4.35% when squeezed and by +3.93% when stretched, so d ln m/d ln V is 2.07."]}, "run_times": {"this_property": ["r²SCAN relaxation in a fixed cell, 5 runs (12 atoms, 512 k-points, spin-polarised): from 22 s (1 step) to 60 s (4 steps) on 16 vCPUs, summing to 3.8 min."]}}